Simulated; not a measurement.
{"material": "amorphous Ge₂As₃Se₅", "nominal_atomic_percent": {"As": 30.0, "Ge": 20.0, "Se": 50.0}, "how_its_cells_were_made": "A learned potential (a NEP) cooled 6 melts of about 100 atoms (starting temperature 1200 K) at 0.7 K/ps, under 0.3 GPa, and another, PET-MAD, annealed them. VASP, in r²SCAN+rVV10 without spin, then relaxed each glass's atoms and volume at 0 K. The melts were cooled under a load, which was chosen to bring six trial glasses near their measured densities. So fast a quench leaves more disorder than a real glass has, and the composition may really crystallise or unmix.", "cell": "Number 1 of 6. One cell's values scatter about the glass's.", "atoms_in_the_cell": {"As": 30, "Ge": 20, "Se": 50}, "structure": {"method": "A learned potential's quench, last relaxed in r²SCAN+rVV10 by our DFT code.", "cubic_cell_side_angstrom": 14.258, "positions_angstrom": {"As": [[2.65, 4.26, 8.12], [8.67, 4.46, 13.49], [10.0, 1.31, 6.0], [11.61, 6.61, 8.93], [2.32, 11.18, 5.52], [2.2, 8.06, 12.13], [12.7, 12.01, 6.46], [12.55, 9.72, 7.28], [3.76, 13.44, 8.29], [11.92, 6.16, 14.2], [1.6, 12.71, 7.36], [6.78, 12.31, 0.73], [10.71, 2.23, 9.65], [12.81, 12.55, 10.88], [10.71, 3.2, 4.47], [11.0, 4.46, 12.62], [11.42, 8.46, 5.5], [2.06, 9.08, 8.7], [9.49, 11.77, 6.71], [11.55, 0.07, 12.09], [10.95, 12.2, 4.78], [13.98, 2.1, 0.48], [4.44, 7.24, 12.5], [11.2, 10.0, 3.59], [13.6, 6.75, 2.67], [14.12, 11.01, 12.49], [11.78, 1.16, 7.72], [2.26, 5.16, 10.48], [4.37, 12.73, 5.09], [3.68, 10.57, 11.62]], "Ge": [[6.62, 1.74, 13.96], [10.15, 6.06, 10.87], [1.07, 6.28, 4.41], [8.06, 6.31, 7.87], [0.93, 6.92, 0.75], [0.67, 9.08, 6.57], [0.05, 11.69, 4.67], [13.18, 3.13, 7.33], [11.43, 9.22, 11.53], [7.24, 11.27, 3.98], [1.83, 0.16, 2.73], [4.53, 11.4, 9.4], [0.01, 12.69, 0.01], [6.84, 4.55, 2.14], [3.59, 6.06, 2.87], [7.57, 4.06, 5.88], [3.8, 1.83, 10.57], [6.42, 13.16, 11.73], [9.28, 9.37, 6.24], [12.73, 0.62, 2.1]], "Se": [[0.39, 0.44, 13.08], [4.47, 12.57, 12.88], [5.76, 0.24, 1.26], [12.13, 12.87, 1.04], [6.15, 1.39, 11.49], [8.16, 5.1, 9.93], [4.99, 11.36, 3.2], [2.61, 3.28, 11.97], [14.06, 0.01, 4.08], [7.77, 9.01, 4.43], [9.04, 5.18, 1.51], [8.43, 8.58, 8.34], [2.52, 14.15, 10.23], [1.93, 8.97, 0.08], [8.93, 2.07, 13.71], [4.42, 6.16, 10.3], [12.73, 1.83, 10.94], [14.05, 6.04, 13.12], [1.14, 2.39, 7.78], [13.06, 7.94, 10.31], [13.55, 10.17, 3.05], [7.33, 12.54, 5.98], [2.56, 8.04, 3.71], [12.49, 4.76, 1.89], [5.53, 3.77, 0.29], [9.77, 0.12, 10.4], [10.65, 1.56, 2.64], [12.41, 9.77, 13.61], [2.7, 4.51, 4.44], [3.62, 0.55, 4.19], [1.92, 12.39, 1.47], [8.29, 12.93, 13.18], [5.88, 6.57, 2.86], [6.86, 12.09, 9.7], [8.64, 12.21, 2.3], [13.01, 4.65, 9.23], [2.76, 5.4, 0.75], [12.99, 3.68, 5.02], [6.02, 5.58, 6.85], [0.31, 6.64, 6.59], [4.24, 9.69, 7.74], [9.46, 5.53, 6.04], [8.09, 2.19, 7.26], [9.44, 8.06, 11.95], [10.86, 11.22, 10.44], [1.75, 2.27, 1.7], [4.53, 2.85, 8.58], [6.95, 2.92, 3.89], [5.66, 9.27, 11.92], [1.0, 11.2, 9.15]]}}, "density": {"method": "The volume that VASP's r²SCAN+rVV10 gave after the learned potential's quench.", "known_error": "It was about 4% under the measured density in 32 chalcogenide glasses and films.", "g_per_cm3": 4.38}, "thermal_conductivity": {"method": "Calculated by the harmonic theory of Allen and Feldman, in r²SCAN+rVV10 without spin, by our plane-wave PAW DFT code. That relaxed the cell's atoms again at its volume, to 0.003 eV/Å, and found its force constants by perturbation theory, at 300 eV and Γ. They were interpolated to 4×4×4 wavevectors, with the long-ranged forces of the Born charges. A mode's diffusivity sums its couplings to the others by the heat flux, and we gave that sum's delta function a Gaussian's standard deviation of 0.43 meV, which is four spacings of the lower half of the modes. The modes have Bose–Einstein statistics, and the structure is frozen at every temperature. Anharmonicity, the long free paths of sound waves, any electrons' heat and a film's interfaces are left out.", "known_error": "It usually reads low, and it failed its check on changes. For about 35 chalcogenide glasses and films at room temperature, it gave a median of about 0.75 of the measured value, and 0.6 to 1.15 for eight in ten. Most bulk selenides read about 0.7, as did Ge₂Sb₂Te₅, the best-measured film, while one laboratory's films and two Te-rich glasses mostly read high. It followed the changes among bulk Ge–Ga–Se glasses, but among like tellurides it did worse than assuming none. Other temperatures are unchecked, and many such glasses soften or crystallise below 600 K.", "at_300_k_w_per_m_k": 0.147, "along_x_y_and_z_at_300_k_w_per_m_k": [0.135, 0.148, 0.157], "by_temperature_w_per_m_k": {"100 K": 0.131, "150 K": 0.139, "200 K": 0.143, "250 K": 0.146, "300 K": 0.147, "400 K": 0.148, "500 K": 0.149, "600 K": 0.149}}, "dielectric_response": {"method": "Perturbation theory in r²SCAN+rVV10 by our DFT code, on one shifted k-point, with the ions' part from the harmonic modes at Γ. One soft mode can dominate that part in a cell.", "known_error": "These weren't checked against measurements, and defect levels in a quenched cell's gap can inflate them. In 99 chalcogenide cells the electronic constant was a median 6% above that of a method in VASP, and the static one 9%. In this cell, the program warned that the k-points may be too few for this response.", "electronic_dielectric_constant": 8.85, "static_dielectric_constant": 15.4, "mean_born_charges_e": {"As": 0.62, "Ge": 2.32, "Se": -1.3}}, "run_times": ["r²SCAN+rVV10 relaxation, perturbation theory with a field and Allen–Feldman sums in our DFT code (100 atoms): 955 s on 16 vCPUs (AMD EPYC)."]}